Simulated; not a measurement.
{"formula": "LiBiO2", "space_group": "P4/nmm", "property": "electronic permittivity and Born charges", "method": {"name": "HSE06 perturbation theory, with the ions held, on the structure from r²SCAN+rVV10", "program": "dft", "known_error": "In our tests of HSE06 on 19 crystals without moments, the electronic permittivity was typically 2% from the measured one, and at worst 35% too low."}, "notes": ["The indices and the reflectance, at normal incidence, hold well below the gap and above the vibrations, and the polarisability is by Clausius and Mossotti's relation. A single permittivity is a mean over directions, and the single index and the reflectance follow from the mean electronic permittivity. The principal indices are listed lowest first, and the birefringence is their spread.", "Tensors have x along a and y in the plane of a and b, and a Born tensor is that of the atom at its site's listed position, with a row for each direction of the field. An element's sites are numbered in the structure's order.", "The values leave out spin–orbit coupling.", "The remaining notes are on the crystal's structure and ground state.", "A real form can lie above another if it is made at high pressure or temperature. DFT can also misrank two forms, as r²SCAN puts rutile above anatase, and hcp Co above bcc.", "The gap in r²SCAN+rVV10 is typically 20 to 30% too narrow, by our tests.", "With spin–orbit coupling a gap in r²SCAN+rVV10 is usually too narrow, so it needn't be nearer the real one than the gap without."], "caution": "Some of these results are doubtful; see the notes after them.", "structure": {"origin_choice": 2, "cell": {"a": 3.431, "c": 9.322}, "sites": [["Li", "2a", 0.75, 0.25, 0], ["Bi", "2c", 0.25, 0.25, 0.3125], ["O", "2c", 0.25, 0.25, 0.0955], ["O", "2c", 0.25, 0.25, 0.6861]], "relaxed_in": "r²SCAN+rVV10", "starting_structure": "a calculated one from the Materials Project"}, "values": {"electronic_permittivity": 6.36, "refractive_index": 2.52, "principal_refractive_indices": [1.999, 2.746, 2.746], "birefringence": 0.747, "reflectance_below_the_gap": 0.187, "electronic_polarisability_Å3_per_formula_unit": 8.4, "electronic_permittivity_tensor": [[7.54, 0, 0], [0, 7.54, 0], [0, 0, 4.0]], "born_charges_e": [{"site": "Li", "mean": 1.08, "tensor": [[0.98, 0, 0], [0, 0.98, 0], [0, 0, 1.26]]}, {"site": "Bi", "mean": 4.43, "tensor": [[5.34, 0, 0], [0, 5.34, 0], [0, 0, 2.61]]}, {"site": "O1", "mean": -1.86, "tensor": [[-1.37, 0, 0], [0, -1.37, 0], [0, 0, -2.85]]}, {"site": "O2", "mean": -3.64, "tensor": [[-4.95, 0, 0], [0, -4.95, 0], [0, 0, -1.02]]}]}, "ground_state": {"method": "r²SCAN+rVV10", "program": "dft", "energy_above_hull_meV_per_atom": 61, "magnetic_order": "none"}, "notes_on_the_results": {"notes": ["Where the gap without exact exchange is narrow or closed, as it is here, HSE06's electronic permittivity can be far off. In our test on PbS, as HSE06 relaxed it, it was 24% too low.", "The structure's stability wasn't tested in HSE06. In r²SCAN+rVV10 a vibration at Γ is imaginary, at 181i cm⁻¹.", "The remaining notes are on the crystal's structure and ground state.", "The crystal lies 61 meV per atom above another structure of this formula, one from the Materials Project in space group C2/c."]}, "run_times": {"this_property": ["HSE06 single point (8 atoms, 100 k-points): 11 s on 16 vCPUs (Intel Xeon).", "HSE06 DFPT permittivity and Born charges with their ground state (8 atoms, 100 k-points, 400-point k-mesh for the field's response in a reduced basis, 784-point k-mesh for the sum of the electric susceptibility, 32-point k-mesh for the exact exchange in that response): 7.3 min on 16 vCPUs (AMD EPYC).", "Together these used 2.0 vCPU-hours."]}}